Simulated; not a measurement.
{"formula": "BaSrHfSnO6", "space_group": "F-43m", "property": "Mössbauer parameters", "of": {"nucleus": "119Sn"}, "method": {"name": "r²SCAN", "program": "dft", "known_error": "In our tests its isomer shifts missed 27 measured ones by 0.12 mm/s on average, and its splittings were typically a quarter off, and too large for tin(II)."}, "notes": ["The parameters are for atoms at rest. Velocities are for the γ ray of 23.87 keV.", "The isomer shift is against CaSnO₃ or SnO₂, from the density at the nucleus by a straight line that is fitted to the measured shifts of 27 sites. How well it ranks similar crystals hasn't been tested.", "The values leave out spin–orbit coupling.", "The remaining notes are on the crystal's structure and ground state.", "The gap in r²SCAN is typically 20 to 30% too narrow, by our tests."], "structure": {"cell": {"a": 8.242}, "sites": [["Ba", "4a", 0, 0, 0], ["Sr", "4b", 0.5, 0.5, 0.5], ["Hf", "4c", 0.25, 0.25, 0.25], ["Sn", "4d", 0.75, 0.75, 0.75], ["O", "24g", -0.0008, 0.25, 0.25]], "relaxed_in": "r²SCAN", "starting_structure": "a calculated one from the Materials Project"}, "values": {"sites": {"Sn": {"isomer_shift_mm_per_s": 0.01, "quadrupole_splitting_mm_per_s": 0}}}, "ground_state": {"method": "r²SCAN", "program": "dft", "energy_above_hull_meV_per_atom": 19, "magnetic_order": "none"}, "notes_on_the_results": {"notes": ["By Löwdin's projections, Sn's valence shell holds 0.75 s and 1.52 p electrons. These counts move charge from anions to cations, so they compare only between sites with like neighbours, and to about 0.03 electron. In a few test crystals an s electron was worth about +3.6 mm/s of shift, and a p electron −0.4."]}, "run_times": {"this_property": ["r²SCAN single point with electric field gradients (10 atoms, 7×7×7 k-mesh): 9 s on 4 vCPUs (AMD EPYC).", "r²SCAN single point (10 atoms, 7×7×7 k-mesh): 12 s on 4 vCPUs (AMD EPYC).", "Together these used 84 vCPU-seconds."]}}